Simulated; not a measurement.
{"material": "amorphous Si₀.₆Zr₀.₄O₂ on Si", "family": "amorphous insulators on silicon, germanium and other cubic channels", "design": {"channel": "Si", "host": "Si", "guest": "Zr", "share": 0.4, "nitrogen": 0}, "what": "one periodic stack of amorphous Si₀.₆Zr₀.₄O₂ and Si(001), with two interfaces", "formula": "Zr16O96Si112", "method": "A stack is periodic, with two abrupt interfaces on Si(001), and has no native oxide, interlayer, hydrogen or fixed charge. The insulator has just enough extra anions to take the electrons of the faces' cut bonds. The insulator was melted and quenched between the faces by the learned potential PET-MAD, with every mass set to 25 u, under restraints that keep the channel whole, its back bonds free of anions, the anions apart and the film unpolarised. Then r²SCAN relaxed it for up to about eight steps at one k-point, with the channel's inner planes held, and lined up the two sides by the potentials at their atoms. The insulator's edges are medians over 6 cells of the glass alone, which PET-MAD quenched and r²SCAN relaxed. They are from PBE0 with 1/ε∞ of exact exchange, in one snapshot of PET-MAD's zero-point and 300 K vibrations. The channel's edges are HSE06's at r²SCAN's lattice, with the valence edge raised as spin–orbit coupling raises r²SCAN's. The code is our DFT code, but for the channel's lattice and spin–orbit shift and the glass's ε∞, which are VASP's.", "check_against_measurements": {"summary": "This method failed its check, against internal photoemission from one group on 12 channels and photoemission from seven groups on silicon. Between channels, a change in the insulator's conduction edge over the channel's valence edge was 0.68 eV off (root mean square), where 0.5 was allowed and predicting no change gives 0.70. A change of insulator was 0.69 eV off for electrons, against 0.64, and 0.87 for holes, against 0.92. Without silica, both were about twice as far off as predicting no change. Against internal photoemission, the conduction edges of insulators other than silica lay 0.5 eV too low on silicon, on average, and 0.5 eV too high on germanium. Barriers for holes were 0.7 eV too high on average, and Al₂O₃'s and HfO₂'s on silicon 0.9 to 2.3 eV too high. Nine of the alloy channels weren't compared, SiGe among them. The channel's gap, which the barrier for electrons subtracts, is unchecked, as are the density, the permittivity and the bonds.", "properties": {}}, "caveats": ["The potential feels no long-range field, and it sets where the ions near the interface end up, and so the interface's dipole. Melting eight pairs again in r²SCAN moved their mean barriers by up to 0.7 eV, and the standard errors leave that out.", "A stack has a gap if r²SCAN gives it over 0.3 eV at its one k-point. The others are averaged in, and the mean is unsound if they are the majority.", "By our own rule, a cell is partly crystallised if its cations' strongest Bragg peak is over half a perfect crystal's. Glassy ones have 0.15 to 0.4 of it, and some lie between.", "The hybrid's gaps of these glasses can miss those of real films by about 2 eV either way. Silica's is 9.9 eV against a measured 8.9 (Afanas'ev and Stesmans, 2000)."], "against_photoemission": "This very pair wasn't compared. In the check's Si₀.₆Hf₀.₄O₂ on Si, the insulator's conduction edge over the channel's valence edge is 0.28 eV above one group's measured value, and the barrier for holes is 1.22 eV above one group's measured value. In the check's SiO₂ on Si, the insulator's conduction edge over the channel's valence edge is 0.11 eV below the median of 3 series of measurements (whose values span 0.2 eV), and the barrier for holes is 1.13 eV above the median of 5 series of measurements (whose values span 0.5 eV). This design may miss by another amount.", "this_stack": {"electron_barrier_ev": 2.177, "hole_barrier_ev": 4.451, "r2scan_gap_at_one_k_point_ev": 0.971}, "mean_of_all_stacks": {"electron_barrier_ev": 2.07, "hole_barrier_ev": 4.562, "percent_with_a_gap": 100.0}, "partly_crystallised": false, "strongest_bragg_peak_of_the_cations": 0.209, "mean_atom_of_the_channel_faces": {"bonds_to_insulator_anions": 2.0, "bonds_to_insulator_cations": 0.0, "bonds_along_the_face": 0.0, "share_with_under_four_bonds": 0.0}, "largest_force_left_ev_angstrom": 0.114, "quench_ps": 13.8, "structure_from_learned_potential": {"lattice_angstrom": [[10.88, 0.0, 0.0], [0.0, 10.88, 0.0], [0.0, 0.0, 31.895]], "sites_fractional": [["Si", 0.9634, 0.973, 0.4282], ["Si", 0.2804, 0.2724, 0.429], ["Si", 0.9901, 0.4826, 0.4281], ["Si", 0.2772, 0.775, 0.4222], ["Si", 0.4847, 0.9734, 0.4274], ["Si", 0.7922, 0.2677, 0.4322], ["Si", 0.4741, 0.4981, 0.4298], ["Si", 0.7653, 0.7553, 0.4257], ["Si", 0.1296, 0.3711, 0.3862], ["Si", 0.3797, 0.1232, 0.3866], ["Si", 0.1219, 0.8804, 0.3861], ["Si", 0.3782, 0.6292, 0.3809], ["Si", 0.6318, 0.3786, 0.3925], ["Si", 0.8746, 0.1236, 0.3834], ["Si", 0.6254, 0.8692, 0.3841], ["Si", 0.8815, 0.6217, 0.3841], ["Si", 0.0029, 0.2487, 0.3419], ["Si", 0.2491, 0.0041, 0.3427], ["Si", 0.0035, 0.751, 0.3419], ["Si", 0.2485, 0.4997, 0.3416], ["Si", 0.5064, 0.2533, 0.3448], ["Si", 0.747, 0.0002, 0.3415], ["Si", 0.5034, 0.7507, 0.3396], ["Si", 0.7488, 0.4981, 0.3434], ["Si", 0.125, 0.125, 0.2985], ["Si", 0.375, 0.375, 0.2985], ["Si", 0.125, 0.625, 0.2985], ["Si", 0.375, 0.875, 0.2985], ["Si", 0.625, 0.125, 0.2985], ["Si", 0.875, 0.375, 0.2985], ["Si", 0.625, 0.625, 0.2985], ["Si", 0.875, 0.875, 0.2985], ["Si", 0.0, 0.0, 0.2558], ["Si", 0.25, 0.25, 0.2558], ["Si", 0.0, 0.5, 0.2558], ["Si", 0.25, 0.75, 0.2558], ["Si", 0.5, 0.0, 0.2558], ["Si", 0.75, 0.25, 0.2558], ["Si", 0.5, 0.5, 0.2558], ["Si", 0.75, 0.75, 0.2558], ["Si", 0.125, 0.375, 0.2132], ["Si", 0.375, 0.125, 0.2132], ["Si", 0.125, 0.875, 0.2132], ["Si", 0.375, 0.625, 0.2132], ["Si", 0.625, 0.375, 0.2132], ["Si", 0.875, 0.125, 0.2132], ["Si", 0.625, 0.875, 0.2132], ["Si", 0.875, 0.625, 0.2132], ["Si", 0.0, 0.25, 0.1706], ["Si", 0.25, 0.0, 0.1706], ["Si", 0.0, 0.75, 0.1706], ["Si", 0.25, 0.5, 0.1706], ["Si", 0.5, 0.25, 0.1706], ["Si", 0.75, 0.0, 0.1706], ["Si", 0.5, 0.75, 0.1706], ["Si", 0.75, 0.5, 0.1706], ["Si", 0.125, 0.125, 0.1279], ["Si", 0.375, 0.375, 0.1279], ["Si", 0.125, 0.625, 0.1279], ["Si", 0.375, 0.875, 0.1279], ["Si", 0.625, 0.125, 0.1279], ["Si", 0.875, 0.375, 0.1279], ["Si", 0.625, 0.625, 0.1279], ["Si", 0.875, 0.875, 0.1279], ["Si", 0.0063, 0.9968, 0.0842], ["Si", 0.2526, 0.2431, 0.0857], ["Si", 0.0008, 0.5021, 0.0872], ["Si", 0.2465, 0.7501, 0.0838], ["Si", 0.5008, 0.9998, 0.0848], ["Si", 0.7489, 0.2503, 0.0843], ["Si", 0.5013, 0.5018, 0.0864], ["Si", 0.7468, 0.75, 0.0877], ["Si", 0.1237, 0.3712, 0.0475], ["Si", 0.3751, 0.1201, 0.0406], ["Si", 0.1225, 0.8696, 0.0372], ["Si", 0.3775, 0.6238, 0.044], ["Si", 0.6229, 0.3821, 0.0422], ["Si", 0.8807, 0.1234, 0.0436], ["Si", 0.6241, 0.8676, 0.0441], ["Si", 0.8729, 0.629, 0.0472], ["Si", 0.9797, 0.2768, 0.0037], ["Si", 0.2766, 0.9696, 0.9969], ["Si", 0.9614, 0.7653, 0.9993], ["Si", 0.2663, 0.4757, 0.0077], ["Si", 0.4764, 0.2772, 0.0026], ["Si", 0.768, 0.9789, 0.0061], ["Si", 0.4858, 0.7591, 0.9999], ["Si", 0.7733, 0.4907, 0.0033], ["Si", 0.8001, 0.9328, 0.795], ["Zr", 0.4184, 0.559, 0.5358], ["O", 0.1711, 0.6323, 0.8911], ["O", 0.3696, 0.5066, 0.913], ["O", 0.4683, 0.9684, 0.5428], ["O", 0.2449, 0.0107, 0.9494], ["Si", 0.5679, 0.8264, 0.6587], ["Si", 0.8495, 0.6858, 0.8362], ["O", 0.9572, 0.6108, 0.8122], ["Si", 0.8907, 0.5903, 0.9289], ["Si", 0.6092, 0.1252, 0.9368], ["O", 0.6927, 0.1463, 0.8959], ["Zr", 0.685, 0.4937, 0.6033], ["Si", 0.6907, 0.6559, 0.5157], ["O", 0.261, 0.6452, 0.7157], ["O", 0.7628, 0.4742, 0.7547], ["O", 0.9817, 0.7779, 0.7058], ["O", 0.9899, 0.0378, 0.4721], ["O", 0.8283, 0.6621, 0.5353], ["Zr", 0.2538, 0.7337, 0.8478], ["O", 0.7135, 0.644, 0.8229], ["O", 0.4993, 0.5085, 0.7715], ["Zr", 0.3552, 0.6115, 0.7666], ["Zr", 0.8636, 0.0767, 0.5183], ["Si", 0.9256, 0.7701, 0.545], ["O", 0.1699, 0.9478, 0.5705], ["O", 0.3653, 0.3726, 0.9914], ["O", 0.596, 0.7603, 0.5334], ["Si", 0.2207, 0.5164, 0.9179], ["O", 0.4672, 0.193, 0.5174], ["Zr", 0.3308, 0.0038, 0.8939], ["Zr", 0.8806, 0.7613, 0.6509], ["O", 0.9525, 0.4593, 0.918], ["O", 0.0846, 0.8754, 0.7778], ["O", 0.0475, 0.5369, 0.4726], ["O", 0.344, 0.5135, 0.6564], ["O", 0.9785, 0.6805, 0.9571], ["O", 0.7511, 0.3373, 0.8287], ["O", 0.9907, 0.7447, 0.5906], ["Si", 0.027, 0.3308, 0.9125], ["O", 0.0899, 0.1172, 0.8047], ["Zr", 0.1836, 0.7703, 0.577], ["O", 0.1021, 0.2819, 0.6986], ["O", 0.4996, 0.9298, 0.6883], ["O", 0.1938, 0.5901, 0.8032], ["O", 0.3798, 0.3829, 0.4338], ["Si", 0.4298, 0.4799, 0.8668], ["Si", 0.16, 0.9857, 0.8015], ["O", 0.2022, 0.9186, 0.8458], ["O", 0.9885, 0.2408, 0.8756], ["O", 0.7067, 0.6802, 0.4657], ["O", 0.2638, 0.151, 0.8713], ["Si", 0.49, 0.0814, 0.6929], ["O", 0.3818, 0.8637, 0.9908], ["O", 0.2626, 0.2786, 0.7723], ["O", 0.712, 0.8142, 0.669], ["Si", 0.4788, 0.5687, 0.6476], ["O", 0.5483, 0.8543, 0.6094], ["O", 0.0006, 0.1296, 0.5553], ["O", 0.8828, 0.2645, 0.757], ["O", 0.2474, 0.1761, 0.5547], ["O", 0.3799, 0.8069, 0.8883], ["O", 0.9009, 0.4104, 0.6901], ["O", 0.6374, 0.5289, 0.5361], ["O", 0.3488, 0.1277, 0.6901], ["Zr", 0.9863, 0.0866, 0.6577], ["O", 0.3754, 0.7827, 0.7882], ["O", 0.6835, 0.0783, 0.5379], ["O", 0.6909, 0.0548, 0.9713], ["O", 0.6468, 0.8381, 0.8831], ["Si", 0.0031, 0.8958, 0.7348], ["O", 0.7671, 0.5584, 0.9568], ["O", 0.8231, 0.1548, 0.658], ["O", 0.4024, 0.615, 0.8436], ["Si", 0.808, 0.3599, 0.7265], ["O", 0.1933, 0.5318, 0.967], ["O", 0.8055, 0.6081, 0.6244], ["O", 0.5057, 0.0324, 0.917], ["O", 0.3778, 0.8731, 0.4412], ["O", 0.7059, 0.317, 0.6152], ["Si", 0.0605, 0.519, 0.7935], ["O", 0.5347, 0.7045, 0.9554], ["Si", 0.698, 0.2325, 0.6568], ["Zr", 0.2143, 0.1636, 0.7288], ["Si", 0.228, 0.6018, 0.6684], ["Si", 0.5505, 0.0697, 0.5175], ["O", 0.8657, 0.9, 0.5378], ["Si", 0.1362, 0.0955, 0.5737], ["Zr", 0.8923, 0.2356, 0.8188], ["O", 0.1066, 0.5153, 0.6665], ["O", 0.5559, 0.0225, 0.4685], ["Zr", 0.6568, 0.4802, 0.8038], ["O", 0.576, 0.1448, 0.6583], ["O", 0.0511, 0.7509, 0.5158], ["O", 0.3714, 0.3687, 0.8428], ["O", 0.1664, 0.3846, 0.9001], ["O", 0.0514, 0.3874, 0.8175], ["O", 0.356, 0.3914, 0.5363], ["O", 0.2122, 0.7125, 0.6349], ["Si", 0.0458, 0.4209, 0.6996], ["O", 0.7814, 0.1955, 0.4753], ["O", 0.4697, 0.5645, 0.4758], ["Zr", 0.5382, 0.7008, 0.8937], ["O", 0.9358, 0.9304, 0.638], ["O", 0.8673, 0.9437, 0.7509], ["O", 0.8636, 0.8622, 0.4399], ["O", 0.2524, 0.2381, 0.4777], ["O", 0.281, 0.0154, 0.7721], ["O", 0.1271, 0.13, 0.623], ["Zr", 0.6358, 0.0043, 0.8597], ["Zr", 0.2082, 0.2782, 0.8317], ["O", 0.8033, 0.0597, 0.8235], ["O", 0.5409, 0.2408, 0.9579], ["O", 0.4886, 0.7033, 0.67], ["O", 0.8589, 0.6634, 0.8866], ["O", 0.4983, 0.5708, 0.5963], ["O", 0.8875, 0.382, 0.4419], ["O", 0.8688, 0.3761, 0.9981], ["O", 0.693, 0.2984, 0.7029], ["O", 0.8652, 0.8772, 0.9868], ["O", 0.034, 0.256, 0.9566], ["O", 0.8644, 0.8299, 0.8248], ["O", 0.2234, 0.6993, 0.462], ["O", 0.6507, 0.9123, 0.7952], ["O", 0.3735, 0.7532, 0.5599], ["Si", 0.4987, 0.8368, 0.5621], ["O", 0.2151, 0.6022, 0.5357], ["Zr", 0.4661, 0.9527, 0.7774], ["O", 0.0608, 0.4901, 0.7446], ["Si", 0.3304, 0.2501, 0.5217], ["O", 0.4645, 0.0149, 0.8358], ["O", 0.5752, 0.5039, 0.8729], ["Si", 0.1317, 0.6385, 0.4951], ["O", 0.069, 0.0189, 0.7133], ["O", 0.5234, 0.0913, 0.7428], ["O", 0.596, 0.4905, 0.6597]]}, "structure_after_r2scan": {"lattice_angstrom": [[10.88, 0.0, 0.0], [0.0, 10.88, 0.0], [0.0, 0.0, 31.895]], "sites_fractional": [["Si", 0.9617, 0.9748, 0.4263], ["Si", 0.2786, 0.2721, 0.4261], ["Si", 0.9882, 0.4841, 0.425], ["Si", 0.2779, 0.7769, 0.4204], ["Si", 0.4849, 0.9755, 0.4238], ["Si", 0.7891, 0.2711, 0.4298], ["Si", 0.472, 0.4969, 0.4266], ["Si", 0.7657, 0.7562, 0.4223], ["Si", 0.128, 0.371, 0.3849], ["Si", 0.3791, 0.1247, 0.3845], ["Si", 0.1215, 0.8821, 0.3857], ["Si", 0.3764, 0.6299, 0.3795], ["Si", 0.6303, 0.3796, 0.3915], ["Si", 0.8726, 0.1252, 0.3826], ["Si", 0.6253, 0.87, 0.3822], ["Si", 0.8819, 0.6231, 0.3818], ["Si", 0.0018, 0.2481, 0.3411], ["Si", 0.2489, 0.0036, 0.3418], ["Si", 0.0046, 0.7526, 0.3409], ["Si", 0.2477, 0.4993, 0.3407], ["Si", 0.5067, 0.2547, 0.3436], ["Si", 0.7477, 0.0008, 0.3405], ["Si", 0.5029, 0.7506, 0.3386], ["Si", 0.7484, 0.498, 0.3424], ["Si", 0.125, 0.125, 0.2985], ["Si", 0.375, 0.375, 0.2985], ["Si", 0.125, 0.625, 0.2985], ["Si", 0.375, 0.875, 0.2985], ["Si", 0.625, 0.125, 0.2985], ["Si", 0.875, 0.375, 0.2985], ["Si", 0.625, 0.625, 0.2985], ["Si", 0.875, 0.875, 0.2985], ["Si", 0.0, 0.0, 0.2558], ["Si", 0.25, 0.25, 0.2558], ["Si", 0.0, 0.5, 0.2558], ["Si", 0.25, 0.75, 0.2558], ["Si", 0.5, 0.0, 0.2558], ["Si", 0.75, 0.25, 0.2558], ["Si", 0.5, 0.5, 0.2558], ["Si", 0.75, 0.75, 0.2558], ["Si", 0.125, 0.375, 0.2132], ["Si", 0.375, 0.125, 0.2132], ["Si", 0.125, 0.875, 0.2132], ["Si", 0.375, 0.625, 0.2132], ["Si", 0.625, 0.375, 0.2132], ["Si", 0.875, 0.125, 0.2132], ["Si", 0.625, 0.875, 0.2132], ["Si", 0.875, 0.625, 0.2132], ["Si", 0.0, 0.25, 0.1706], ["Si", 0.25, 0.0, 0.1706], ["Si", 0.0, 0.75, 0.1706], ["Si", 0.25, 0.5, 0.1706], ["Si", 0.5, 0.25, 0.1706], ["Si", 0.75, 0.0, 0.1706], ["Si", 0.5, 0.75, 0.1706], ["Si", 0.75, 0.5, 0.1706], ["Si", 0.125, 0.125, 0.1279], ["Si", 0.375, 0.375, 0.1279], ["Si", 0.125, 0.625, 0.1279], ["Si", 0.375, 0.875, 0.1279], ["Si", 0.625, 0.125, 0.1279], ["Si", 0.875, 0.375, 0.1279], ["Si", 0.625, 0.625, 0.1279], ["Si", 0.875, 0.875, 0.1279], ["Si", 0.0032, 0.9988, 0.0834], ["Si", 0.2501, 0.2452, 0.0853], ["Si", 0.9998, 0.5026, 0.0866], ["Si", 0.2442, 0.752, 0.0837], ["Si", 0.4987, 0.0016, 0.0846], ["Si", 0.7478, 0.2515, 0.0839], ["Si", 0.4992, 0.5035, 0.0861], ["Si", 0.7458, 0.7506, 0.0874], ["Si", 0.1205, 0.3717, 0.0456], ["Si", 0.3722, 0.1223, 0.0397], ["Si", 0.119, 0.8705, 0.0362], ["Si", 0.3731, 0.625, 0.0436], ["Si", 0.6197, 0.3831, 0.0416], ["Si", 0.8763, 0.1243, 0.0417], ["Si", 0.6212, 0.8688, 0.0439], ["Si", 0.8711, 0.629, 0.0462], ["Si", 0.9745, 0.2789, 0.0018], ["Si", 0.2726, 0.9726, 0.9963], ["Si", 0.9565, 0.7657, 0.998], ["Si", 0.2638, 0.4771, 0.0063], ["Si", 0.4723, 0.28, 0.0018], ["Si", 0.763, 0.9781, 0.0046], ["Si", 0.4795, 0.7634, 0.0005], ["Si", 0.7695, 0.4919, 0.0023], ["Si", 0.7895, 0.9373, 0.7937], ["Zr", 0.4109, 0.559, 0.5312], ["O", 0.1598, 0.6346, 0.8887], ["O", 0.3628, 0.518, 0.9094], ["O", 0.462, 0.9666, 0.535], ["O", 0.2378, 0.0144, 0.9484], ["Si", 0.5557, 0.8309, 0.6521], ["Si", 0.8416, 0.6915, 0.8345], ["O", 0.9514, 0.6205, 0.8099], ["Si", 0.882, 0.5928, 0.9273], ["Si", 0.6019, 0.1235, 0.9358], ["O", 0.683, 0.1468, 0.8941], ["Zr", 0.6807, 0.4952, 0.599], ["Si", 0.6888, 0.6562, 0.5114], ["O", 0.257, 0.6338, 0.7119], ["O", 0.7524, 0.4762, 0.7513], ["O", 0.9694, 0.7836, 0.7016], ["O", 0.9856, 0.0393, 0.4708], ["O", 0.8271, 0.666, 0.5302], ["Zr", 0.2383, 0.7349, 0.845], ["O", 0.7097, 0.6489, 0.8178], ["O", 0.4917, 0.5081, 0.7697], ["Zr", 0.3476, 0.6108, 0.7643], ["Zr", 0.8596, 0.0814, 0.516], ["Si", 0.9222, 0.7744, 0.5414], ["O", 0.1672, 0.9491, 0.5686], ["O", 0.363, 0.3761, 0.9879], ["O", 0.5934, 0.7605, 0.5287], ["Si", 0.2138, 0.5218, 0.9163], ["O", 0.4629, 0.1945, 0.514], ["Zr", 0.3199, 0.0045, 0.893], ["Zr", 0.8696, 0.7682, 0.6465], ["O", 0.9438, 0.4625, 0.9143], ["O", 0.0739, 0.8782, 0.7741], ["O", 0.0454, 0.542, 0.469], ["O", 0.3372, 0.5107, 0.6498], ["O", 0.9715, 0.6827, 0.9547], ["O", 0.7437, 0.342, 0.8266], ["O", 0.9847, 0.7497, 0.5874], ["Si", 0.0203, 0.3352, 0.9104], ["O", 0.0788, 0.1201, 0.8005], ["Zr", 0.1793, 0.7709, 0.5738], ["O", 0.0875, 0.2827, 0.697], ["O", 0.4822, 0.9335, 0.6799], ["O", 0.1831, 0.5911, 0.7992], ["O", 0.3763, 0.3833, 0.4328], ["Si", 0.4182, 0.4855, 0.8628], ["Si", 0.1482, 0.9875, 0.799], ["O", 0.189, 0.9198, 0.8429], ["O", 0.9898, 0.2464, 0.8717], ["O", 0.7038, 0.6789, 0.4613], ["O", 0.2528, 0.1486, 0.8674], ["Si", 0.4763, 0.0822, 0.689], ["O", 0.3786, 0.8679, 0.9874], ["O", 0.2482, 0.2837, 0.7713], ["O", 0.6992, 0.8188, 0.664], ["Si", 0.4707, 0.5701, 0.6418], ["O", 0.5443, 0.8601, 0.6027], ["O", 0.9969, 0.1318, 0.5543], ["O", 0.8684, 0.2654, 0.7541], ["O", 0.2436, 0.1773, 0.5524], ["O", 0.3644, 0.8077, 0.8859], ["O", 0.8888, 0.41, 0.6862], ["O", 0.6377, 0.5292, 0.532], ["O", 0.336, 0.1331, 0.6895], ["Zr", 0.977, 0.0931, 0.6544], ["O", 0.3671, 0.7849, 0.7829], ["O", 0.6781, 0.0793, 0.5352], ["O", 0.685, 0.0455, 0.9677], ["O", 0.6305, 0.8372, 0.881], ["Si", 0.9899, 0.8996, 0.7318], ["O", 0.7598, 0.5597, 0.9554], ["O", 0.8109, 0.1571, 0.6553], ["O", 0.3864, 0.6176, 0.8386], ["Si", 0.7958, 0.3615, 0.7231], ["O", 0.1901, 0.5356, 0.9655], ["O", 0.7988, 0.6141, 0.6193], ["O", 0.4953, 0.0349, 0.9148], ["O", 0.3789, 0.8758, 0.4387], ["O", 0.6958, 0.3178, 0.6117], ["Si", 0.0485, 0.524, 0.79], ["O", 0.527, 0.707, 0.9554], ["Si", 0.6854, 0.2348, 0.6536], ["Zr", 0.2008, 0.1673, 0.7284], ["Si", 0.2214, 0.5961, 0.6641], ["Si", 0.5474, 0.0719, 0.513], ["O", 0.861, 0.9036, 0.5348], ["Si", 0.1331, 0.0968, 0.5721], ["Zr", 0.8831, 0.2399, 0.8161], ["O", 0.0998, 0.5094, 0.6627], ["O", 0.559, 0.0303, 0.4637], ["Zr", 0.6501, 0.485, 0.8014], ["O", 0.5616, 0.1501, 0.655], ["O", 0.0495, 0.7558, 0.5129], ["O", 0.3579, 0.3712, 0.8411], ["O", 0.1602, 0.3897, 0.8982], ["O", 0.0384, 0.3923, 0.8134], ["O", 0.3487, 0.3921, 0.5313], ["O", 0.2035, 0.7088, 0.6316], ["Si", 0.0329, 0.4225, 0.6968], ["O", 0.7785, 0.2018, 0.4738], ["O", 0.4686, 0.5664, 0.4724], ["Zr", 0.5222, 0.7027, 0.8946], ["O", 0.9249, 0.938, 0.634], ["O", 0.8542, 0.9445, 0.7488], ["O", 0.8627, 0.8627, 0.4378], ["O", 0.2479, 0.2331, 0.4744], ["O", 0.2698, 0.0183, 0.7701], ["O", 0.1238, 0.1304, 0.6216], ["Zr", 0.6245, 0.0053, 0.8585], ["Zr", 0.1943, 0.2815, 0.8313], ["O", 0.7927, 0.0653, 0.8211], ["O", 0.5379, 0.24, 0.9573], ["O", 0.4755, 0.7074, 0.6618], ["O", 0.8482, 0.6648, 0.8845], ["O", 0.4933, 0.5685, 0.5908], ["O", 0.8846, 0.3856, 0.4391], ["O", 0.8643, 0.378, 0.9941], ["O", 0.6799, 0.3021, 0.6994], ["O", 0.8601, 0.8768, 0.9848], ["O", 0.026, 0.258, 0.9537], ["O", 0.8553, 0.837, 0.8243], ["O", 0.2265, 0.7025, 0.461], ["O", 0.6404, 0.9158, 0.794], ["O", 0.3685, 0.754, 0.5553], ["Si", 0.4937, 0.8377, 0.556], ["O", 0.2083, 0.6023, 0.5334], ["Zr", 0.4542, 0.9536, 0.776], ["O", 0.0414, 0.4976, 0.7409], ["Si", 0.3252, 0.2489, 0.5183], ["O", 0.4538, 0.0155, 0.8343], ["O", 0.5634, 0.5117, 0.8683], ["Si", 0.129, 0.6421, 0.4922], ["O", 0.0541, 0.0224, 0.7102], ["O", 0.516, 0.0831, 0.7385], ["O", 0.5902, 0.497, 0.6552]]}, "definitions": "The barrier for holes is the channel's valence edge less the insulator's, and that for electrons is the insulator's conduction edge less the channel's. By our own rule, the glass's valence edge passes over one filled level for every 20 anions, which in oxides usually puts it 0.2 to 0.7 eV under the highest, and with nitrogen can put it further. Its conduction edge passes over up to as many empty levels that are spread over fewer than ten atoms.", "run_times": ["r²SCAN and HSE06 on the channel's crystal in our DFT code (8 atoms): 26 s on 16 vCPUs (Intel Xeon).", "melt, quench and vibrations of the glass with PET-MAD, 6 runs (105 atoms): 914 to 1,838 s each on 4 vCPUs (AMD EPYC, Intel Xeon).", "r²SCAN relaxation of the glass in our DFT code, 6 runs (105 atoms): 167 to 313 s each on 16 vCPUs (AMD EPYC).", "levels of the glass in our DFT code, once with HSE06 and twice with dielectric-dependent PBE0, 6 runs (105 atoms): 193 to 270 s each on 16 vCPUs (AMD EPYC).", "melt and quench of the insulator on the channel with PET-MAD, 10 runs (224 atoms): 1,053 to 1,274 s each on 16 vCPUs (AMD EPYC).", "r²SCAN relaxation of the stack in our DFT code, 10 runs (224 atoms): 107 to 397 s each on 16 vCPUs (AMD EPYC, Intel Xeon)."]}